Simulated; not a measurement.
{"material": "amorphous C₆₄Si₃₆ at 2.043 g/cm³", "family": "covalent amorphous films", "design": {"base": "C", "second": "Si", "second_percent": 36, "third": null, "third_percent": 0, "fourth": null, "fourth_percent": 0, "packing": 75}, "nominal_atomic_percent": {"C": 64.0, "Si": 36.0}, "method": "One cell of this glass, which learned potentials quenched from the melt and DFT then relaxed. One cell's values scatter about the glass's. Springs hindered gas molecules from forming while it was hot, and where there is Si they also hinder any O from bonding to C or H. The density is an input. So fast a quench leaves far more dangling bonds than a real film has, and the composition may really crystallise or unmix. VASP then calculated the cells in r²SCAN+rVV10 at one k-point, without spin. A cell counts as relaxed if no force is over 0.15 eV/Å. A learned potential proposes how the ions follow a strain or a field, and directions in which it slides are pinned. That can leave one cell's modulus a fifth too high. The moduli are Voigt's averages, an upper bound. Neighbours are counted within 0.4 Å of the sum of their covalent radii but not across four-membered rings, and their means are over the atoms other than hydrogen. The mean bond length averages each kind of bond's median, and leaves out bonds to hydrogen. The formation energy is from the elements' crystals and molecules, whose runs had their own cutoff and k-meshes, with no correction. The electrons' responses are plain r²SCAN's. The spectrum is of independent electrons on a finer mesh, with the empty bands raised by HSE06's shift. The index is at 633 nm, from ε∞ in a finite field, with that spectrum's dispersion. A defect's absorption can pull a cell's index below √ε∞.", "check_against_measurements": {"summary": "Against measurements on deposited films, at their measured densities, this method's mean error, and its root-mean-square error in a change, were: Young's modulus 15% high and 31% (9 cases, and 4 with no value); index 31% high and 76% (10 cases, and 7 with no value); dielectric constant κ 4% low and 23% (13 cases, and 1 with no value). Over amorphous materials of all sorts, they were 1% high and 2% for 50 bond lengths, and 1% high and 13% for 53 coordination numbers. The index did no better than predicting no change. No formation energy or thermal conductivity was compared.", "properties": {"Young's modulus": {"bar": "missed, with an error in a change of 31%, against a bar of 22% and 143% for predicting no change", "least_change_taken_as_resolved": "37%"}, "dielectric constant κ": {"bar": "missed, with an error in a change of 23%, against a bar of 15% and 40% for predicting no change", "least_change_taken_as_resolved": "27%"}, "mean bond length": {"bar": "missed, with an error in a change of 2.7% among films, against a bar of 2% and 22% for predicting no change", "least_change_taken_as_resolved": "4%"}, "mean coordination number": {"bar": "missed, with an error in a change of 13% (15% among films), against a bar of 10% and 69% for predicting no change", "least_change_taken_as_resolved": "17%"}}, "failed": {"refractive index": "an error in a change of 76%, against a bar of 3.5% and 18% for predicting no change"}}, "atoms_in_the_cell": {"C": 64, "Si": 36}, "density_g_per_cm3": 2.043, "youngs_modulus_gpa": 147.898, "mean_coordination": 3.44, "mean_bond_length_angstrom": 1.807, "formation_energy_ev_per_atom": 0.518, "pressure_gpa": -2.99, "bulk_modulus_gpa": 83.06, "shear_modulus_gpa": 61.459, "failures": [], "structure_from_the_learned_potential": {"cubic_cell_side_angstrom": 11.31, "positions_angstrom": {"C": [[6.221, 2.057, 5.444], [10.874, 10.097, 2.875], [9.993, 0.612, 5.179], [7.451, 4.369, 9.344], [5.643, 2.487, 2.701], [7.297, 4.286, 1.214], [8.49, 4.985, 3.341], [0.419, 2.798, 10.278], [2.317, 1.827, 7.381], [5.247, 10.067, 6.291], [0.964, 3.532, 11.223], [0.553, 8.791, 0.023], [9.539, 5.806, 5.541], [7.565, 3.825, 6.902], [10.427, 6.192, 0.3], [7.754, 3.981, 5.494], [9.37, 5.778, 2.465], [11.239, 10.43, 7.919], [5.2, 6.063, 9.821], [1.993, 4.616, 1.918], [4.329, 0.182, 2.804], [1.547, 10.582, 4.882], [6.905, 3.082, 4.729], [10.149, 6.857, 2.833], [1.169, 1.741, 2.374], [8.006, 8.934, 5.803], [2.234, 11.308, 10.12], [0.668, 7.652, 4.784], [6.676, 3.26, 3.346], [9.238, 5.307, 8.048], [5.243, 2.887, 1.371], [9.5, 5.498, 9.478], [4.573, 0.061, 5.636], [4.021, 2.271, 0.683], [2.892, 10.818, 11.215], [3.286, 7.258, 4.905], [9.18, 8.842, 4.975], [8.326, 4.894, 0.381], [2.679, 10.148, 7.618], [6.095, 3.785, 0.653], [9.985, 5.764, 6.925], [8.587, 4.968, 4.824], [1.371, 8.428, 10.072], [0.243, 1.873, 9.407], [5.1, 1.318, 3.43], [2.017, 4.925, 3.234], [7.504, 4.2, 2.646], [8.382, 4.883, 10.236], [0.961, 1.769, 6.691], [9.19, 10.706, 10.772], [5.335, 1.169, 4.873], [6.812, 10.67, 1.366], [10.485, 6.175, 10.158], [1.245, 2.043, 3.713], [5.974, 10.993, 0.302], [8.005, 4.554, 7.999], [8.499, 10.76, 9.626], [7.982, 9.229, 7.14], [2.809, 7.723, 6.089], [1.274, 7.766, 6.204], [5.147, 7.068, 9.087], [9.365, 5.522, 1.029], [10.027, 9.557, 1.73], [5.12, 8.156, 8.266]], "Si": [[3.613, 0.486, 7.223], [2.422, 9.041, 0.225], [6.604, 10.961, 9.81], [3.899, 8.86, 7.137], [4.088, 2.702, 10.125], [0.534, 0.952, 5.069], [0.914, 6.663, 9.589], [6.33, 9.314, 4.952], [1.638, 3.578, 6.694], [4.222, 0.373, 0.895], [1.448, 10.008, 9.018], [2.003, 3.541, 4.432], [11.218, 0.45, 1.895], [9.011, 0.969, 6.729], [8.642, 10.663, 1.209], [4.401, 8.416, 3.964], [6.86, 2.119, 7.154], [6.274, 9.511, 7.901], [10.163, 7.305, 4.592], [10.7, 7.816, 1.269], [9.805, 10.371, 4.356], [9.294, 10.293, 7.966], [2.122, 2.897, 1.219], [2.175, 1.706, 9.272], [10.999, 1.109, 7.86], [6.088, 10.748, 3.055], [2.811, 8.247, 2.291], [0.537, 6.251, 7.281], [10.896, 10.356, 0.131], [5.731, 4.385, 10.163], [5.335, 1.25, 8.712], [1.025, 9.263, 3.683], [3.425, 10.597, 4.288], [1.931, 6.693, 3.758], [1.185, 9.76, 6.566], [1.065, 5.305, 0.357]]}}, "structure_relaxed_by_dft": {"cubic_cell_side_angstrom": 11.31, "positions_angstrom": {"C": [[6.217, 2.061, 5.463], [10.848, 10.063, 2.86], [9.982, 0.602, 5.154], [7.463, 4.347, 9.369], [5.632, 2.496, 2.709], [7.303, 4.295, 1.237], [8.495, 5.004, 3.363], [0.409, 2.783, 10.285], [2.325, 1.868, 7.366], [5.215, 10.035, 6.29], [0.94, 3.515, 11.239], [0.553, 8.799, 0.038], [9.554, 5.795, 5.561], [7.574, 3.813, 6.905], [10.483, 6.144, 0.327], [7.729, 4.007, 5.509], [9.385, 5.78, 2.482], [11.231, 10.432, 7.916], [5.223, 6.087, 9.871], [2.014, 4.608, 1.903], [4.287, 0.182, 2.804], [1.549, 10.555, 4.879], [6.871, 3.101, 4.742], [10.182, 6.862, 2.837], [1.185, 1.692, 2.345], [7.951, 8.925, 5.777], [2.206, 0.055, 10.135], [0.675, 7.638, 4.796], [6.658, 3.28, 3.36], [9.247, 5.282, 8.08], [5.246, 2.898, 1.38], [9.508, 5.483, 9.51], [4.557, 0.051, 5.628], [4.009, 2.29, 0.682], [2.893, 10.843, 11.198], [3.299, 7.231, 4.939], [9.155, 8.806, 4.977], [8.343, 4.891, 0.404], [2.681, 10.169, 7.641], [6.106, 3.785, 0.668], [9.986, 5.761, 6.939], [8.577, 4.984, 4.829], [1.367, 8.438, 10.077], [0.242, 1.93, 9.347], [5.079, 1.336, 3.443], [2.052, 4.903, 3.226], [7.499, 4.212, 2.66], [8.401, 4.871, 10.266], [0.948, 1.775, 6.652], [9.191, 10.764, 10.738], [5.336, 1.164, 4.88], [6.831, 10.824, 1.396], [10.511, 6.157, 10.182], [1.276, 2.012, 3.701], [5.98, 11.082, 0.315], [8.024, 4.531, 8.033], [8.48, 10.759, 9.595], [7.968, 9.237, 7.116], [2.802, 7.717, 6.11], [1.27, 7.768, 6.23], [5.173, 7.075, 9.108], [9.393, 5.506, 1.054], [9.956, 9.545, 1.685], [5.136, 8.145, 8.265]], "Si": [[3.6, 0.507, 7.203], [2.426, 9.047, 0.195], [6.596, 10.978, 9.819], [3.895, 8.866, 7.147], [4.108, 2.734, 10.122], [0.55, 0.931, 5.036], [0.955, 6.659, 9.611], [6.283, 9.282, 4.929], [1.632, 3.561, 6.635], [4.214, 0.406, 0.89], [1.433, 10.034, 9.028], [2.127, 3.468, 4.387], [11.249, 0.407, 1.893], [9.019, 0.956, 6.722], [8.642, 10.729, 1.179], [4.382, 8.369, 3.936], [6.892, 2.093, 7.156], [6.255, 9.519, 7.875], [10.187, 7.299, 4.592], [10.7, 7.824, 1.274], [9.792, 10.333, 4.358], [9.284, 10.277, 7.943], [2.129, 2.865, 1.211], [2.176, 1.781, 9.254], [11.006, 1.096, 7.836], [6.067, 10.812, 3.082], [2.752, 8.229, 2.273], [0.553, 6.259, 7.301], [10.873, 10.353, 0.14], [5.745, 4.395, 10.181], [5.327, 1.265, 8.703], [1.016, 9.247, 3.658], [3.427, 10.571, 4.295], [1.932, 6.661, 3.785], [1.192, 9.756, 6.568], [1.063, 5.295, 0.337]]}}, "run_times": ["melt and quenches on learned NEPs in LAMMPS, and an anneal on PET-MAD-S 1.6, 6 runs (100 atoms): 5,454 to 5,606 s each on 4 vCPUs (AMD EPYC).", "r²SCAN+rVV10 relaxation in VASP, 4 runs (100 atoms): 272 to 1,191 s each on 16 vCPUs (AMD EPYC, Intel Xeon).", "a step, with no result, 3 runs: 61 to 85 s each on 16 vCPUs (AMD EPYC, Intel Xeon).", "r²SCAN+rVV10 elastic constants in VASP, 4 runs (100 atoms): 1,021 to 1,401 s each on 16 vCPUs (AMD EPYC).", "HSE06 levels in VASP, 3 runs (100 atoms): 126 to 836 s each on 16 vCPUs (AMD EPYC, Intel Xeon).", "r²SCAN optical spectrum in VASP, 3 runs (100 atoms): 529 to 868 s each on 16 vCPUs (AMD EPYC)."]}